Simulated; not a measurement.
{"formula": "W3O8", "space_group": "Cmmm", "property": "magnetic ordering temperature, exchange couplings and magnons", "method": {"name": "r²SCAN linear response, with a classical Monte Carlo", "program": "The DFT code and UppASD 6.0.2"}, "notes": ["These values belong to the calculated collinear order, which may well not be the real one, and another order would have others.", "The spins are turned slightly, with all the electrons free to relax, and the energy is mapped on E = −Σ J e·e over pairs of unit vectors, so a positive J favours parallel spins.", "The response leaves out the U with which the crystal was relaxed.", "The model leaves out anisotropy, which can hold a collinear order against a small gain.", "The Curie–Weiss temperature is much rougher than an ordering temperature, and can have the wrong sign where couplings compete.", "A coupling's neighbours are the number of such pairs that an atom of its first site has, on average.", "An element's sites are numbered as they come in the structure.", "The values leave out spin–orbit coupling.", "The remaining notes are on the crystal's structure and ground state.", "The magnetic orders were compared without spin–orbit coupling, which is strong on W, and can change which is lowest.", "r²SCAN+U can choose the wrong magnetic order, or give one to a crystal that really has none.", "A U can give moments to a compound with one d electron that really has none, as it does the metal SrVO₃, and VO₂, whose ions really pair."], "caution": "Some of these results are doubtful; see the notes after them.", "structure": {"cell": {"a": 6.367, "b": 10.494, "c": 3.788}, "sites": [["W", "2a", 0, 0, 0], ["W", "4i", 0, 0.3156, 0], ["O", "2b", 0.5, 0, 0], ["O", "2d", 0, 0, 0.5], ["O", "4j", 0, 0.3102, 0.5], ["O", "8p", 0.1855, 0.1516, 0]], "relaxed_in": "r²SCAN+U (U = 3 eV on W)", "starting_structure": "a calculated one from the Materials Project"}, "values": {"curie_temperature_K": null, "mean_field_temperature_K": null, "curie_weiss_temperature_K": 9.5, "model_keeps_the_order": false, "magnon_bandwidth_meV": null, "mean_spins_with_what_they_induce_μB": {"W1": 1.09}, "chief_couplings": [{"pair": "W1–W1", "distance_Å": 3.79, "neighbours": 2, "J_meV": 4.25}, {"pair": "W1–W1", "distance_Å": 6.14, "neighbours": 4, "J_meV": 0.31}, {"pair": "W1–W1", "distance_Å": 6.37, "neighbours": 2, "J_meV": -1.98}, {"pair": "W1–W1", "distance_Å": 7.41, "neighbours": 4, "J_meV": 0.11}, {"pair": "W1–W1", "distance_Å": 9.75, "neighbours": 8, "J_meV": -0.17}, {"pair": "W1–W1", "distance_Å": 11.36, "neighbours": 2, "J_meV": -0.58}]}, "ground_state": {"method": "r²SCAN+U", "program": "dft", "energy_above_hull_meV_per_atom": 14, "magnetic_order": "ferromagnetic"}, "notes_on_the_results": {"notes": ["An oxide or a halide without a gap is often a false metal, whose couplings can be far from the real crystal's.", "In this calculation it is a metal.", "All of one atom's couplings add up to: W1 +2.45 meV. The model fades them out between 12 and 24 Å, and each sum is of the faded ones, though the chief couplings are given whole. Couplings that aren't listed change these sums markedly.", "Cooled in UppASD, the model ends in another collinear order, 5.2 meV per spin below this order. That gain is 80.9% of the cooled state's energy. In that state the W1–W1 pairs at 6.37 Å that are parallel in this order have a mean cosine of −1.00, and the W1–W1 pairs at 9.75 Å that are parallel in this order have a mean cosine of 0.00.", "In a classical Monte Carlo (UppASD) the cooled state orders at 29 K, against 50 K in mean field. Since that state isn't the collinear order that was calculated, neither of its temperatures is given as a value. Couplings from small turns may not hold so far from the calculated order, so they suggest only that turning some spins would lower it. Moments this small change their size as they turn, which the model leaves out, so the temperatures may be wrong by a factor of two or more.", "The response is on a k-mesh of 832 points, with a smearing of 0.1 eV.", "A metal's distant couplings converge slowly. In our test on 142 metals of up to 16 atoms, by the force theorem, a k-mesh 1.5 times as fine, with the couplings faded out by 36 Å, changed the mean-field temperature by a median 1%. It changed those stiffnesses and magnon speeds that we would give as values by a median 3%, and one in ten by over 14%, and it reversed the order's stability against small turns in 9 of the metals.", "The remaining notes are on the crystal's structure and ground state.", "The crystal comes out as a metal with its U, which suits insulators: a U favours moments, and an order of charges or orbitals that would open a gap can be missed.", "A U works against bonds between atoms of Mo or W, and favours moments in their place: in our tests with r²SCAN, it removed the pairs of MoO₂'s measured structure, and took the real La₂Mo₂O₇ from 9 to 67 meV per atom above the hull. Here such atoms have moments and lie near enough to bond, so those moments, the structure and any gap may be false, and the crystal may seem more stable than it is."]}, "run_times": {"this_property": ["r²SCAN single point (11 atoms, 120 k-points, spin-polarised, light settings): 16 s on 4 vCPUs (AMD EPYC).", "r²SCAN single point with exchange couplings (11 atoms, 832 k-points, spin-polarised): 12 min on 8 vCPUs (Intel Xeon).", "UppASD, classical Heisenberg Monte Carlo temperature scan with the model's ground state (1 spin and 233 couplings per cell, supercells of some thousands of spins): 4.4 min on 2 vCPUs (AMD EPYC).", "Together these used 1.7 vCPU-hours."]}}